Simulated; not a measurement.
{"formula": "Ba3SrIn2", "space_group": "Pmc2_1", "property": "relaxed structure and formation energy", "method": {"name": "r²SCAN", "program": "dft", "known_error": "On alloys and other crystals with few anions or none in our tests, it missed measured formation enthalpies by 0.05 eV per atom and volumes by 1.5% on average. Its competing phases and elements may have used any of our builds. Put on one zero, their energies agreed within 0.13 meV per atom in nine of ten, but about one magnetic run in fifty ended in another state."}, "notes": ["A learned potential took the relaxation's first steps, and DFT finished it. No distortion of lower symmetry was looked for, except any that an order of spins or orbitals brings, so the crystal may be unstable against one.", "The hull is built from a list of measured and predicted phases of these elements, in the same method. Most of those were relaxed by a learned potential and then loosely by DFT, which in a few left the potential's cell as it was.", "The states at the Fermi level are averaged over about 0.1 eV.", "A label such as Ba1 counts that element's sites, in the structure's order.", "The formation energy is relative to bcc Ba, fcc Sr (ferromagnetic in r²SCAN, unlike the real metal; the moments lower that metal by about 8 meV per Sr atom) and tetragonal In.", "Our list of phases has no other structure of this formula, so none was compared."], "caution": "Some of these results are doubtful; see the notes after them.", "structure": {"cell": {"a": 5.883, "b": 10.968, "c": 8.051}, "sites": [["Ba", "2a", 0, 0.0615, 0], ["Ba", "2a", 0, 0.3241, 0.3514], ["Ba", "2b", 0.5, 0.1769, 0.7002], ["Sr", "2b", 0.5, 0.4419, 0.0478], ["In", "2a", 0, 0.36, 0.7983], ["In", "2b", 0.5, 0.1484, 0.251]], "relaxed_in": "r²SCAN", "before_relaxation": {"source": "a calculated one from the Alexandria database", "space_group": "Pmc2_1", "cell": {"a": 5.919, "b": 11.053, "c": 7.971}, "sites": [["Ba", "2a", 0, 0.058, 0], ["Ba", "2a", 0, 0.324, 0.3505], ["Ba", "2b", 0.5, 0.1797, 0.7032], ["Sr", "2b", 0.5, 0.445, 0.0519], ["In", "2a", 0, 0.3609, 0.8072], ["In", "2b", 0.5, 0.1466, 0.248]]}}, "values": {"formation_energy_eV_per_atom": -0.42, "energy_above_hull_meV_per_atom": 16, "cohesive_energy_eV_per_atom": 2.54, "band_gap_eV": 0.0, "states_at_fermi_level_per_eV_per_atom": 1.04, "unenhanced_sommerfeld_coefficient_mJ_per_K2_per_mol_of_atoms": 2.44, "density_g_per_cm3": 4.66, "volume_Å3_per_atom": 43.29, "magnetic_order": "antiferromagnetic", "kind_of_order_is_decided_in_this_method": false, "net_moment_μB_per_formula_unit": 0.0, "dimensions_of_bonding": 3, "is_polar": true, "nearest_neighbours_Å": {"Ba–In": 3.49, "Sr–In": 3.61}, "neighbours": {"Ba1": "5 In (1 at 3.65, 2 at 3.69 and 2 at 4.24 Å) and 8 Ba at 4.01 to 4.40 Å", "Ba2": "4 In (1 at 3.49, 2 at 3.61 and 1 at 3.62 Å), 4 Sr (2 at 4.04 and 2 at 4.21 Å) and 4 Ba (1 at 4.04, 2 at 4.38 and 1 at 4.40 Å)", "Ba3": "5 In (4 at 3.59 to 3.65 and 1 at 4.45 Å), 6 Ba (2 at 4.01, 2 at 4.25 and 2 at 4.38 Å) and 2 Sr at 4.03 and 4.36 Å", "Sr": "5 In (1 at 3.61, 2 at 3.67 and 2 at 4.18 Å), 6 Ba at 4.03 to 4.36 Å and 2 Sr at 4.22 Å", "In1": "5 Ba (1 at 3.49, 1 at 3.62 and 3 at 3.65 Å) and 4 Sr (2 at 3.67 and 2 at 4.18 Å)", "In2": "9 Ba (6 at 3.59 to 3.69 and 3 at 4.24 to 4.45 Å) and 1 Sr at 3.61 Å"}, "lowest_mixture_of_other_formulas": [{"formula": "Ba28In11", "space_group": "Imm2", "share_of_atoms": 0.533, "formation_energy_eV_per_atom": -0.395, "structure_is_by_analogy": true}, {"formula": "BaIn", "space_group": "Cmcm", "share_of_atoms": 0.235, "formation_energy_eV_per_atom": -0.579, "structure_is_from": "the Materials Project"}, {"formula": "Sr28In11", "space_group": "Imm2", "share_of_atoms": 0.232, "formation_energy_eV_per_atom": -0.388, "structure_is_from": "the Materials Project"}], "energy_above_that_mixture_meV_per_atom": 16}, "notes_on_the_results": {"notes": ["The magnetic order is undecided, since the lowest states are too close to rank with confidence. Only some starts reach its moments, and DFT often gives such a metal moments that the real one lacks, so this one's may not be real."]}, "run_times": {"relaxation_and_ground_state": ["The learned potential PET-MAD, first guess at the structure, which DFT may not use (12 atoms): 16 s on 4 vCPUs (AMD EPYC).", "r²SCAN single point, 4 runs (12 atoms): from 19 s (90 k-points, light settings) to 2.2 min (24 k-points, spin-polarised) on 4 vCPUs, summing to 3.4 min.", "r²SCAN single point, 9 runs (spin-polarised, light settings): from 15 s (12 atoms, 90 k-points) to 54 s (24 atoms, 48 k-points) on 16 vCPUs (AMD EPYC), summing to 5.7 min.", "r²SCAN relaxation, 4 runs: from 17 s (12 atoms, 180 k-points, 2 steps) to 4.5 min (24 atoms, 100 k-points, spin-polarised, 4 steps) on 16 vCPUs (AMD EPYC), summing to 5.6 min.", "r²SCAN single point with band energies (24 atoms, 100 k-points, bands at 52 k-points, spin-polarised): 4.9 min on 16 vCPUs (AMD EPYC).", "Together these used 4.6 vCPU-hours."]}}